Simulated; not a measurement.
{"formula": "Na(NH3)I", "space_group": "P2_1/m", "property": "refractive index and optical absorption", "method": {"name": "r²SCAN+rVV10 by independent particles, moved to HSE06's gap, without excitons, local fields, phonons or spin–orbit coupling", "program": "dft", "known_error": "In our tests on 54 crystals with direct gaps over 1.2 eV, it missed the refractive index measured below the gap by 3% on average, while Abbe numbers were about a quarter too high, and absorption near the edge was often only half the measured."}, "notes": ["Local fields would lower the index and the absorption most for light polarised perpendicular to its layers. In our tests on four layered semiconductors, that index less the one within the layers was 0.2 to 0.6 too high, so a large birefringence may be half the real one, and a small one many times too small or of the wrong sign. If p, d or f levels of I form a band edge, spin–orbit coupling mixes them, which can shrink the spread between polarisations.", "The onsets rest on HSE06's gap, which is too narrow in such halides, and leave out excitons, which lower a real edge and so take back part of that error. In our tests on five, that gap lay from 1.5 eV under the measured edge of absorption to 0.3 above it.", "The remaining notes are on the crystal's structure and ground state.", "The gap in r²SCAN+rVV10 is typically 20 to 30% too narrow, by our tests.", "With spin–orbit coupling a gap in r²SCAN+rVV10 is usually too narrow, so it needn't be nearer the real one than the gap without."], "caution": "Some of these results are doubtful; see the notes after them.", "values": {"refractive_index_at_long_wavelengths": 1.7, "electronic_permittivity": 2.89, "refractive_index_at_589_nm": 1.74, "refractive_index_at_589_nm_by_polarisation": {"at 28° from c": 1.71, "along b": 1.74, "at 41° from a": 1.75}, "birefringence_at_long_wavelengths": 0.04, "birefringence_at_589_nm": 0.041, "abbe_number": 28, "onset_of_direct_absorption_at_1_per_μm_eV": 4.71, "onset_above_band_gap_eV": 0.09, "onset_of_direct_absorption_at_10_per_μm_eV": 5.65, "direct_absorption_at_589_nm_per_μm": 0, "efficiency_of_an_ideal_solar_cell_0.5_μm_thick_by_direct_absorption_percent": 0.0}, "structure": {"cell": {"a": 4.645, "b": 6.076, "c": 7.353, "beta": 102.75}, "sites": [["Na", "2e", 0.222, 0.25, 0.095], ["N", "2e", 0.9739, 0.25, 0.3468], ["H", "2e", 0.1221, 0.25, 0.4717], ["H", "4f", 0.1566, 0.6159, 0.6508], ["I", "2e", 0.6109, 0.25, 0.797]], "relaxed_in": "r²SCAN+rVV10", "starting_structure": "a calculated one, made by putting other elements into a structure from the Materials Project or the Crystallography Open Database and relaxing it with the learned potential PET-OMat"}, "ground_state": {"method": "r²SCAN+rVV10", "program": "dft", "energy_above_hull_meV_per_atom": 7, "magnetic_order": "none"}, "notes_on_the_results": {"notes": ["Every transition is moved up by 0.55 eV, which makes the least direct gap 4.61 eV, as in HSE06. That is also its band gap.", "The transition across r²SCAN+rVV10's least direct gap, at Γ, is allowed: its Kane energy 2|p|²/m is 2.36 eV, as a mean over polarisations.", "Some polarisation reaches 1 per μm at 4.63 eV, and at 5.14 eV all of them do, a spread of 0.52 eV. The first polarisation lies at 38° from c and the last along b, 90° apart.", "Up to 12 eV, the mean ε₂, smoothed by 0.1 eV, has a peak of 5.7 at 7.5 eV.", "Spin–orbit coupling, which is left out, narrows the least direct gap by 0.21 eV, and may move the onsets by as much."]}, "run_times": {"this_property": ["HSE06 single point with band energies (12 atoms, 30 k-points, bands at 6 k-points): 6 s on 16 vCPUs (AMD EPYC).", "r²SCAN+rVV10 single point with independent-particle optics (12 atoms, 90 k-points, 45-point k-mesh for the optics, 76 bands, k·p interpolation between the k-points): 38 s on 4 vCPUs (Intel Xeon).", "r²SCAN+rVV10 single point with independent-particle optics (12 atoms, 90 k-points, 1 k-point for the optics, 23 empty bands): 20 s on 4 vCPUs (Intel Xeon).", "Together these used 5.5 vCPU-minutes."]}}